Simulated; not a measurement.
{"formula": "ZnGeP2", "space_group": "I-42d", "property": "the elastic constants, and the bulk, shear and Young's moduli", "method": {"name": "small strains, starting from the crystal as relaxed in PBE+D3", "program": "our DFT code", "run_in": "PBE+D3", "as_run": ["Our DFT code strained the relaxed crystal, in PBE+D3."], "in_general": "The cell is strained slightly along each independent direction, its atoms are relaxed, and the elastic constants are read from the stresses, in the ground state's own method and magnetic order. The moduli are Hill's means for a dense polycrystal at 0 K. They say how a perfect crystal gives at first, and nothing of when it yields or breaks. Our DFT code, VASP or ABINIT gives the forces and stresses, and our own scripts fit the constants to them. Outside our DFT code they also relax the atoms, and they correct VASP's stress for its cutoff."}, "notes": ["Our DFT code strained the relaxed crystal, in PBE+D3."], "structure": {"cell": {"a": 5.431, "c": 10.711}, "sites": [["Zn", "4a", 0, 0, 0], ["Ge", "4b", 0, 0, 0.5], ["P", "8d", 0.2525, 0.25, 0.125]], "relaxed_in": "PBE+D3", "starting_structure": "a measured one from the Crystallography Open Database"}, "values": {"bulk_modulus_in_GPa": 82, "shear_modulus_in_GPa": 51, "Young's_modulus_in_GPa": 126}, "notes_on_the_results": {"notes": ["Elastic constants in GPa (atoms relaxed under strains of about 1%, x along a and y in the plane of a and b): C₁₁ = 128, C₁₂ = 58.6, C₁₃ = 59.9, C₃₃ = 128, C₄₄ = 66.3, C₆₆ = 65.5.", "A polycrystal, by Hill's mean: bulk modulus 82.4 GPa, shear modulus 50.8 GPa, Young's modulus 126 GPa, Poisson's ratio 0.24."]}, "run_times": {"this_calculation": ["Our DFT code, PBE+D3 relaxation in a fixed cell for the elastic constants, 4 runs (8 atoms, 147 k-points, 5 steps): 19 to 26 s each on 4 vCPUs, summing to 96 s."]}}